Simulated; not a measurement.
{"formula": "SrCuScSe3", "space_group": "P2_1/m", "property": "band gap", "method": {"name": "HSE06, without phonons or spin–orbit coupling, but for the values that name the coupling", "program": "dft", "known_error": "In our tests on 80 compounds of Cu or Ag, HSE06 missed the measured gap by 0.35 eV on average, and was usually too narrow."}, "notes": ["Coordinates of k are in the reciprocal axes of the conventional cell."], "caution": "The crystal's structure or ground state is in some doubt; see the notes after the results.", "values": {"band_gap_eV": 1.3, "gap_type": "direct", "valence_top_at": "Γ", "conduction_bottom_at": "Γ", "least_direct_gap_eV": 1.3, "band_gap_with_spin_orbit_eV": 1.29}, "structure": {"cell": {"a": 8.25, "b": 3.975, "c": 8.936, "beta": 105.5}, "sites": [["Sr", "2e", 0.1986, 0.25, 0.2465], ["Cu", "2e", 0.0796, 0.25, 0.5853], ["Sc", "2e", 0.676, 0.25, 0.1618], ["Se", "2e", 0.1067, 0.25, 0.8649], ["Se", "2e", 0.5533, 0.25, 0.8432], ["Se", "2e", 0.7656, 0.25, 0.4726]], "relaxed_in": "r²SCAN", "starting_structure": "a calculated one from the Open Quantum Materials Database"}, "ground_state": {"method": "r²SCAN", "program": "dft", "energy_above_hull_meV_per_atom": 6, "band_gap_eV": 0.63, "magnetic_order": "none"}, "notes_on_the_results": {"notes": ["The conduction bands are as low at the zone-boundary point k = (0, 0, 0.5), to within 0.01 eV.", "The gap with spin–orbit coupling is HSE06's, less the 0.01 eV that the coupling takes from the gap in r²SCAN on this structure.", "The remaining notes are on the crystal's structure and ground state.", "The crystal lies 6 meV per atom above another structure of this formula, one from OQMD in space group Cmcm."]}, "run_times": {"this_property": ["HSE06 single point with band energies (12 atoms, 48 k-points, bands at 2 k-points): 43 s on 16 vCPUs (AMD EPYC).", "r²SCAN+SOC single point with band energies (12 atoms, 48 k-points, with a search for the band edges over many further k-points): 24 s on 16 vCPUs (AMD EPYC).", "Together these used 18 vCPU-minutes.", "Of these, the runs added for a study of the band edges with spin–orbit coupling (methods run: r²SCAN+SOC) used 6.4 vCPU-minutes.", "A calculation may also rest on runs that weren't added for it."]}}